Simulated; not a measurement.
{"film": "amorphous InGaZnO₄ of low density (5.53 g/cm³)", "defect": "an oxygen vacancy", "method": "Plane-wave PAW DFT in VASP 6.6.1, with the potentials In_d, Ga_d_GW, Zn, O and H, at 450 eV, in a periodic amorphous cell of about 72 metal atoms, made self-consistent at the one k-point (¼, ¼, ¼). Each run begins with a rough one in PBEsol, which in a charged cell gives a BRMIX warning, as it starts from neutral atoms. Every run is a single point at a structure that r²SCAN relaxed in our DFT code, in a cell that a learned potential had quenched. A defect's structure is a minimum from a search about one site. It needn't be the lowest there, nor its charge the stable one. The cell has one defect for about 100 O, and a uniform background cancels any charge. Its O are matched to the perfect film's by the least movement, which also names any vacant site, and a distance from the defect is from the nearest of that site and its H. r²SCAN and LAK are meta-GGAs, and HSE06 is a screened hybrid. A quadrupole coupling, as NMR sees it, is C_Q = eQV_zz/h, where V_zz is the largest principal value in size of the electric field gradient at the nucleus, with the atoms at rest and no spin. η is that tensor's asymmetry, from 0 to 1, and near 1 the sign of C_Q means little. Q is 2.85783 for ²H, −25.58 for ¹⁷O, 772 for ¹¹⁵In, 107 for ⁷¹Ga and 122 for ⁶⁷Zn, in mb (Pyykkö, Mol. Phys. 116, 1328, 2018), the last good to 8%. The cores are frozen, so their polarisation is left out. The atoms described are any H, any hydroxyl's O, the nearest metal to any H on metal and, where electrons are trapped, the nearby metal or pair of metals whose spheres gain most s electrons in r²SCAN. Beside an H, those must also match the metals that hold the electrons in our DFT code. If that leaves no O or no metal, the most changed one is added, which is that within 4 Å whose 1s level the defect moves most, up or down. In, Ga and Zn count as bonded to O within 2.65, 2.35 and 2.5 Å, and to H within 2.45, 2.2 and 2.25, and H to O within 1.3.", "film's_making": "The film is modelled by 8 cubic, periodic and stoichiometric cells of 168 atoms, with no surface and no hydrogen of their own. A learned potential cooled each from a melt, at 10 K/ps from 1,900 to 700 K, in a swollen box that it then released, which left it less dense, with wider voids. r²SCAN relaxed the cells to zero pressure, though a cube keeps a shear stress of about 1 GPa, and aged them: it put a vacancy (neutral, and +2) or a proton at each O, or a hydride beside each metal atom, relaxed, undid that and relaxed again, and kept any form that was over 0.04 eV lower with no O–O or metal–metal bond. A wider search can still find lower ones. A sputtered or ALD film isn't made so, and its structure may differ.", "known_errors": "Against PySCF's r²SCAN with all electrons in 11 small molecules, the gradients at In, Ga and Zn were on average 10 to 12% too small with the usual potentials, and 2 to 4% with semicore ones, which free the next s and p shells. With either they were about 4% too small at O, and 3% too large at H. In four cells of amorphous InGaZnO₄, semicore potentials raised In's by 10%, Ga's by 9% and Zn's by 4%. No value here is corrected for that. In five defects' cells with the usual potentials, a cutoff of 600 eV or four k-points moved an element's in r²SCAN by under 1% on average. No larger cell was tried, and no second code has repeated a film.", "lab_check": "Against seven measured couplings of Zn, Ga and O in crystalline oxides and hydroxides, r²SCAN's median miss was 20%, which misses our bar of 15%, LAK's 20% and HSE06's 18%. r²SCAN's were 20 to 26% too small at three Ga, 43% at the one Zn, and up to 17% too large at three O. With semicore potentials, which we tried afterwards, its median miss was 18%. We found none at In or H, or in a film.", "series": "Quadrupole couplings: oxygen vacancies in amorphous InGaZnO₄ of low density (5.53 g/cm³)", "cell": {"name": "cell 6, site 106", "atoms_with_no_defect": "In24 Ga24 Zn24 O96", "side_Å": 13.27, "film's_density_g/cm³": 5.53}, "charge": "+2", "metals_about_the_vacant_site_in_the_perfect_film": "In2GaZn", "atoms_within_4_Å_of_the_defect_or_described_below,_by_their_numbers_in_this_cell,_xyz_in_Å": "the vacant site: 0.00 0.00 0.00; O 131: 0.90 -0.70 1.50; Ga 29: -0.01 0.89 1.75; Zn 58: 1.68 -1.06 -0.19; In 9: 0.22 1.47 -1.56; O 106: 0.31 2.18 0.40; O 152: -1.75 0.50 -1.36; O 130: -1.83 0.59 1.81; In 13: -0.86 -1.47 -2.05; O 134: 0.61 -2.46 -1.02; O 98: 2.28 0.55 -1.46; In 17: -2.75 -0.39 0.26; O 103: 0.36 -0.08 -3.02; O 87: -2.32 -2.20 -0.63; O 77: 0.45 1.46 3.43; O 116: -1.37 -2.52 2.54; O 85: 3.47 -1.74 -0.34; In 5: 0.69 -2.48 2.94", "nuclei": [{"nucleus": "¹⁷O of atom 98", "is": "the most changed O within 4 Å", "neighbours_(and_how_many_O_each_metal_has)": "Ga at 2.00 Å (5 O), In at 2.11 Å (4 O), Zn at 2.14 Å (4 O), In at 2.26 Å (5 O)", "from_the_defect_Å": 2.76, "in_the_perfect_film": "Ga at 1.90 Å (5 O), In at 2.06 Å (5 O), In at 2.18 Å (6 O)", "moved_from_there_Å": 0.71, "in_the_perfect_film_in_r²SCAN": {"C_Q_MHz": 5.64, "η": 0.18}, "C_Q_MHz": {"r²SCAN": 2.6, "LAK": 2.37, "HSE06": 2.79}, "η": {"r²SCAN": 0.29, "LAK": 0.21, "HSE06": 0.36}}, {"nucleus": "¹¹⁵In of atom 9", "is": "the most changed metal within 4 Å", "neighbours": "O at 2.05, 2.08, 2.13, 2.20 and 2.26 Å; nearest metal Zn at 3.10 Å", "from_the_defect_Å": 2.15, "in_the_perfect_film": "O at 2.09, 2.16, 2.16, 2.18, 2.18 and 2.52 Å; nearest metal Ga at 3.06 Å", "moved_from_there_Å": 0.12, "in_the_perfect_film_in_r²SCAN": {"C_Q_MHz": 226, "η": 0.5}, "C_Q_MHz": {"r²SCAN": 274, "LAK": 269, "HSE06": 290}, "η": {"r²SCAN": 0.78, "LAK": 0.79, "HSE06": 0.78}}], "other_atoms_within_4_Å": {"columns": "the atom (and its neighbours), its distance from the defect in Å, C_Q in MHz in the perfect film in r²SCAN, the same here in r²SCAN, LAK and HSE06, and η here in r²SCAN", "rows": ["O 131 (InGaZn, was In2Zn) 1.89 2.01 5.40 5.01 5.63 0.31", "Ga 29 (4 O) 1.96 19.8 5.5 5.5 5.9 0.28", "Zn 58 (4 O) 1.99 31.0 22.2 22.5 22.6 0.86", "O 106 (In2Ga) 2.23 5.00 6.78 6.32 7.02 0.16", "O 152 (In3Zn) 2.27 3.83 2.21 2.05 2.34 0.61", "O 130 (InGaZn) 2.64 4.93 5.76 5.25 5.97 0.34", "In 13 (5 O, was 6 O) 2.67 135 142 141 149 0.31", "O 134 (InGaZn) 2.73 3.97 5.30 4.88 5.54 0.67", "In 17 (4 O) 2.79 -188 242 236 258 0.42", "O 103 (In2GaZn) 3.04 -3.04 -2.68 -2.53 -2.79 0.79", "O 87 (In2Ga) 3.26 4.20 4.83 4.48 5.07 0.39", "O 77 (InGa2) 3.75 -4.93 4.52 4.21 4.74 0.69", "O 116 (In2Ga) 3.83 4.78 4.44 4.18 4.60 0.10", "O 85 (In2Zn, was In3Zn) 3.89 2.01 -3.44 -3.24 -3.68 0.94", "In 5 (5 O) 3.90 -310 277 271 293 0.62"]}, "run_times": ["r²SCAN ground state, with core levels and field gradients, in VASP, 2 runs (167 to 168 atoms): 756 to 847 s each on 16 vCPUs (AMD EPYC, Intel Xeon).", "LAK ground state, with core levels and field gradients, in VASP (167 atoms): 1,113 s on 16 vCPUs (Intel Xeon).", "HSE06 ground state, with core levels and field gradients, in VASP (167 atoms): 2,989 s on 16 vCPUs (AMD EPYC)."]}